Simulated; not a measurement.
{"material": "Hf0.5Zr0.5O2 with Y on 6.25% of the cation sites and Ta on 6.25% of the cation sites, stress-free", "series": ["Hf0.5Zr0.5O2 with 2 X on cation sites and 2 Ta on cation sites, in a cell of 32 formula units, stress-free: the element X changes", "Hf0.5Zr0.5O2 with 2 Y on cation sites and 2 X on cation sites, in a cell of 32 formula units, stress-free: the element X changes", "Hf0.5Zr0.5O2 with n Y on cation sites and n Ta on cation sites, in a cell of 32 formula units, stress-free: the number n changes", "Fluorite oxides with 2 Y on cation sites and 2 Ta on cation sites, in a cell of 32 formula units, stress-free: the host changes"], "method": "Plane-wave PAW DFT in our DFT code, with static nuclei, in a neutral periodic cell of 32 formula units, Hf14Zr14Y2Ta2O64. Structures were searched with the learned potential PET-MAD, which also proposed the steps, and relaxed on r²SCAN+rVV10's forces at the k-point (¼, ¼, ¼). Values in r²SCAN, PBEsol and LDA are each relaxed again in that functional, on its own lattice, and HSE06's are single points on the r²SCAN+rVV10 structures. Energies, gaps and charges are taken on four k-points that include Γ, after a search for lower electronic states, which also tries spin in the main method, and in the others if the gap is narrow. A gap is between the last filled and the first empty level there, a defect's included. The smooth cutoff is centred at 570 eV, or 510 eV in HSE06. The cell's edges are free and its angles held. The polar phase's long axis is a, its polar and spacer layers alternate along b, and its polar axis is c. Space groups are those of the pure oxides. The starting state was tested for a plateau by relaxing its atoms further, towards 0.001 eV/Å, and then its cell if they moved, and any fall of over 0.5 meV per formula unit was kept. The reversed states and any minimum on a route weren't tested so. The cations are in one fixed quasi-random arrangement. Coordinations are Hoppe's effective ones, with their weighted bond lengths. The dopants' and vacancies' sites aren't searched again in the reversed state, so it can differ in energy. Uniform reversal is a climbing elastic band on which the rows of anions along c are held in step, as is the ions' net shift along a and b. The atoms are otherwise free. A barrier is its top over the starting state. That top wasn't tested for a second unstable direction, so a lower way may lie beside it. The polarisation is half the charge that a reversal moves along c, by Berry phases. Those phases, and the images' and the reversed state's energies, are at (¼, ¼, ¼). The steepest slope is the field along c at which the band's own path would run downhill throughout. Nothing is relaxed in a field, so it only estimates the intrinsic coercive field. Real films switch by nuclei and moving walls, at lower fields. The free path holds no atoms, and its barrier depends on the cell's size. It was searched with PET-MAD, on which its way between the saddles rests. The other methods have only the saddle that is highest in the main one.", "known_errors": ["The checks against measurements give mean differences, for r²SCAN+rVV10 unless another method is named. Our marks were set beforehand. A value's is in brackets, and changes between compositions or stresses have to be within 50% of their size, with 80% going the right way.", "The polarisation by the tetragonal route, against spontaneous ones inferred from Y-doped HfO2 films: 12% off on 3 values (mark 20%). This met our marks.", "That polarisation, against √3 times the remanent one of (111) HfO2 films with Ce, Y or Zr: 2.1 times as large on 5 values (mark 20%); the changes are 46% off; 2 of 2 go the right way. This missed our marks. A remanent value counts only the part of a film that is polar and switches.", "The steepest slope of a uniform reversal's energy against its polarisation, on the route where it's least, against the coercive fields along c of (111) HfO2 films with Ce, Y or Zr: 7.7 times as large on 5 values (mark 50%). This missed our marks. Films switch by nuclei and moving walls.", "Barriers have no measured values. Other dopants weren't checked, nor the effects of vacancies or strain.", "VASP's r²SCAN+rVV10 differs by 4% on 22 barriers (of 74 meV per formula unit on average).", "In undoped crystals, on 24 barriers (of 106 meV per formula unit on average), the differences from the RPA are 5% for r²SCAN+rVV10, 7% for r²SCAN, 5% for PBEsol, 9% for LDA and 12% for HSE06.", "The free path is searched twice, the second time harder, and the lower sound one is kept. ", "Our DFT code warns that the Berry phases' mesh is coarse, but 2×2×4 k-points changed 15 polarisations by 0.3% at most.", "Another quasi-random arrangement of the dopants changed 48 uniform barriers by 11% on average, and 37 meV per formula unit at most."], "starting_state": {"r²SCAN+rVV10": {"a_b_c_A": [5.255, 5.05, 5.073], "volume_per_cation_site_A3": 33.66, "by_element": {"Y": {"coordination": 6.8, "bond_A": 2.258, "bader_charge_e": 2.25}, "Hf": {"coordination": 6.7, "bond_A": 2.133, "bader_charge_e": 2.73}, "Zr": {"coordination": 6.7, "bond_A": 2.146, "bader_charge_e": 2.69}, "Ta": {"coordination": 6.6, "bond_A": 2.046, "bader_charge_e": 3.04}, "O": {"coordination": 3.4, "bond_A": 2.135, "bader_charge_e": -1.35}}, "mean_anion_shifts_from_fluorite_A": {"tetragonal_along_a": 0.353, "polar_along_c": 0.285, "antipolar_along_c": 0.28}}, "gap_eV": {"r²SCAN+rVV10": 4.19, "HSE06": 5.33}}, "uniform_reversal": {"by the tetragonal structure": {"motion": "The threefold oxygens go back through their fluorite sites, and the same layers end polar.", "barrier_meV_per_formula_unit": {"r²SCAN+rVV10": 52.9, "r²SCAN": 51.5, "PBEsol": 50.7, "LDA": 45.7, "HSE06": 50.6}, "polarisation_uC_per_cm2": {"r²SCAN+rVV10": 53.1, "r²SCAN": 51.0, "PBEsol": 53.7, "LDA": 56.0}, "steepest_slope_as_a_field_there_and_back_MV_per_cm": {"r²SCAN+rVV10": [13.7, 12.3], "r²SCAN": [13.5, 11.5], "PBEsol": [13.6, 12.4], "LDA": [12.6, 13.1]}, "reversed_state's_energy_meV_per_formula_unit": {"r²SCAN+rVV10": -4.1, "r²SCAN": -4.1, "PBEsol": -3.8, "LDA": -4.0}, "r²SCAN+rVV10": {"tetragonal_minimum": "yes", "anions'_mean_travel_against_the_cations_A": 0.568, "effective_charge_of_an_anion_over_that_travel_e": -1.96, "images": {"charge_switched_uC_per_cm2": [0.0, 7.3, 14.4, 22.0, 30.1, 41.3, 54.8, 66.8, 75.5, 84.8, 92.2, 99.2, 106.2], "energy_meV_per_formula_unit": [0.0, 8.9, 28.4, 46.3, 52.9, 45.3, 37.4, 42.5, 45.9, 37.6, 20.4, 3.5, -4.1], "largest_force_left_eV_per_A": 0.03}}, "top": {"r²SCAN+rVV10": {"a_b_c_A": [5.232, 5.083, 5.082], "volume_per_cation_site_A3": 33.79, "by_element": {"Y": {"coordination": 7.3, "bond_A": 2.292, "bader_charge_e": 2.26}, "Hf": {"coordination": 6.2, "bond_A": 2.119, "bader_charge_e": 2.73}, "Zr": {"coordination": 6.4, "bond_A": 2.142, "bader_charge_e": 2.7}, "Ta": {"coordination": 5.0, "bond_A": 1.971, "bader_charge_e": 3.01}, "O": {"coordination": 3.1, "bond_A": 2.125, "bader_charge_e": -1.35}}, "mean_anion_shifts_from_fluorite_A": {"tetragonal_along_a": 0.298, "polar_along_c": 0.115, "antipolar_along_c": 0.081}}, "gap_eV": {"r²SCAN+rVV10": 4.32, "HSE06": 5.47}}}, "with the layers changing roles": {"motion": "The spacer layers turn polar as the polar ones turn into spacers. Halfway is the Pbcn structure, or the tetragonal one where the antipolar shift vanishes.", "barrier_meV_per_formula_unit": {"r²SCAN+rVV10": 86.2, "r²SCAN": 58.2, "PBEsol": 85.9, "HSE06": 44.5}, "HSE06_along_the_band": {"about": "The r²SCAN+rVV10 top is image 8, where the start is 0. HSE06 was run on each inner image whose r²SCAN+rVV10 energy over the start is positive and exceeds 80% of HSE06's at that top, and its highest counts as its top. Its own path wasn't relaxed.", "energy_by_image_meV_per_formula_unit": {"2": 29.5, "3": 43.3, "4": 35.9, "5": 23.3, "6": 11.5, "7": 23.5, "8": 38.3, "9": 44.5, "10": 29.1}}, "another_way": "In r²SCAN+rVV10 this band keeps an antipolar shift halfway, as the Pbcn structure does. A second band to the same state, begun by the tetragonal structure, has a barrier of 51.1 meV per formula unit. So this route's other values aren't for the lowest way to that state.", "polarisation_uC_per_cm2": {"r²SCAN+rVV10": 53.3, "r²SCAN": 51.3, "PBEsol": 53.9, "LDA": 56.1}, "steepest_slope_as_a_field_there_and_back_MV_per_cm": {"r²SCAN+rVV10": [14.4, 14.6], "r²SCAN": [11.2, 11.7], "PBEsol": [14.3, 14.4]}, "reversed_state's_energy_meV_per_formula_unit": {"r²SCAN+rVV10": -2.4, "r²SCAN": -2.5, "PBEsol": -2.3, "LDA": -2.2}, "no_field": "In LDA the band takes another way, or is too irregular for one.", "antipolar_shift_near_halfway_A": {"r²SCAN+rVV10": 0.38, "r²SCAN": 0.39, "PBEsol": 0.38, "LDA": 0.01}, "r²SCAN+rVV10": {"anions'_mean_travel_against_the_cations_A": 0.57, "effective_charge_of_an_anion_over_that_travel_e": -1.96, "images": {"charge_switched_uC_per_cm2": [0.0, 10.5, 22.1, 33.7, 44.7, 49.3, 53.1, 56.8, 61.6, 72.1, 83.8, 96.1, 106.5], "energy_meV_per_formula_unit": [0.0, 14.1, 47.7, 75.7, 85.3, 83.0, 80.8, 83.2, 86.3, 76.9, 47.5, 11.8, -2.4], "largest_force_left_eV_per_A": 0.04}}, "top": {"r²SCAN+rVV10": {"a_b_c_A": [5.558, 5.025, 5.149], "volume_per_cation_site_A3": 35.96, "by_element": {"Y": {"coordination": 6.1, "bond_A": 2.243, "bader_charge_e": 2.26}, "Hf": {"coordination": 5.7, "bond_A": 2.082, "bader_charge_e": 2.73}, "Zr": {"coordination": 5.7, "bond_A": 2.097, "bader_charge_e": 2.7}, "Ta": {"coordination": 5.6, "bond_A": 1.984, "bader_charge_e": 3.05}, "O": {"coordination": 2.8, "bond_A": 2.087, "bader_charge_e": -1.35}}, "mean_anion_shifts_from_fluorite_A": {"tetragonal_along_a": 0.493, "polar_along_c": -0.052, "antipolar_along_c": 0.314}}, "gap_eV": {"r²SCAN+rVV10": 4.66, "HSE06": 5.8}}}, "across the cation planes": {"motion": "The threefold oxygens go on through a plane of cations, by the Pbcm structure. That moves charge the opposite way to the other two routes.", "barrier_meV_per_formula_unit": {"r²SCAN+rVV10": 143.8, "r²SCAN": 156.2, "PBEsol": 146.7, "LDA": 143.9, "HSE06": 175.3}, "polarisation_uC_per_cm2": {"r²SCAN+rVV10": 67.4, "r²SCAN": 68.8, "PBEsol": 67.1, "LDA": 66.9}, "steepest_slope_as_a_field_there_and_back_MV_per_cm": {"r²SCAN": [16.9, 16.8], "PBEsol": [16.7, 16.7], "LDA": [17.0, 17.1]}, "reversed_state's_energy_meV_per_formula_unit": {"r²SCAN+rVV10": 0.2, "r²SCAN": 0.3, "PBEsol": 0.2, "LDA": 0.0}, "r²SCAN+rVV10": {"anions'_mean_travel_against_the_cations_A": 0.698, "effective_charge_of_an_anion_over_that_travel_e": -2.03, "images": {"charge_switched_uC_per_cm2": [0.0, 8.4, 19.3, 33.3, 49.3, 66.9, 85.0, 101.3, 115.3, 126.4, 134.8], "energy_meV_per_formula_unit": [0.0, 9.3, 39.8, 85.7, 127.4, 143.6, 127.2, 86.2, 40.2, 9.4, 0.2], "largest_force_left_eV_per_A": 0.04}}, "top": {"r²SCAN+rVV10": {"a_b_c_A": [5.28, 4.997, 4.984], "volume_per_cation_site_A3": 32.87, "by_element": {"Y": {"coordination": 6.6, "bond_A": 2.268, "bader_charge_e": 2.24}, "Hf": {"coordination": 6.2, "bond_A": 2.121, "bader_charge_e": 2.72}, "Zr": {"coordination": 6.1, "bond_A": 2.128, "bader_charge_e": 2.67}, "Ta": {"coordination": 5.8, "bond_A": 1.998, "bader_charge_e": 3.02}, "O": {"coordination": 3.0, "bond_A": 2.107, "bader_charge_e": -1.34}}, "mean_anion_shifts_from_fluorite_A": {"tetragonal_along_a": 0.369, "polar_along_c": 0.62, "antipolar_along_c": 0.62}}, "gap_eV": {"r²SCAN+rVV10": 4.19, "HSE06": 5.24}}}}, "easiest_uniform_route": {"r²SCAN+rVV10": "with the layers changing roles or by the tetragonal structure (within 2 meV)", "note": "r²SCAN+rVV10 counts the second band with the layers changing roles. The other methods have only the first bands."}, "lowest_free_path_found": {"search": "PET-MAD relaxed 14 paths, towards 3 reversed states. The one that was kept, by its r²SCAN+rVV10 top, began as the route by the tetragonal structure, taken as a moving front. It has 3 high summits in PET-MAD, of which r²SCAN+rVV10 refined 1. No path began from the second, lower band with the layers changing roles, which might have led to a lower one.", "barrier_meV_per_formula_unit": {"r²SCAN+rVV10": 46.9, "r²SCAN": 45.6, "PBEsol": 45.2, "LDA": 42.6, "HSE06": 44.7}, "r²SCAN+rVV10": {"barrier_eV_per_cell": 1.5, "barrier_over_the_lowest_uniform_one": 0.92, "rows_of_oxygen_at_the_top": {"under a fifth of the way": 0, "on their way": 8, "over four fifths of the way": 0}}, "top": {"r²SCAN+rVV10": {"a_b_c_A": [5.226, 5.081, 5.083], "volume_per_cation_site_A3": 33.75, "by_element": {"Y": {"coordination": 7.3, "bond_A": 2.294, "bader_charge_e": 2.26}, "Hf": {"coordination": 6.3, "bond_A": 2.123, "bader_charge_e": 2.73}, "Zr": {"coordination": 6.5, "bond_A": 2.144, "bader_charge_e": 2.7}, "Ta": {"coordination": 5.2, "bond_A": 1.981, "bader_charge_e": 3.02}, "O": {"coordination": 3.2, "bond_A": 2.129, "bader_charge_e": -1.35}}, "mean_anion_shifts_from_fluorite_A": {"tetragonal_along_a": 0.295, "polar_along_c": 0.111, "antipolar_along_c": 0.082}}, "gap_eV": {"r²SCAN+rVV10": 4.37, "HSE06": 5.52}}}, "changes": {"from": "Hf0.5Zr0.5O2, stress-free", "the barrier to uniform reversal by the tetragonal structure, in meV per formula unit": {"r²SCAN+rVV10": -9.3, "r²SCAN": -9.6, "PBEsol": -8.5, "LDA": -11.2, "HSE06": -8.8, "methods_agree_on_the_sign": "yes"}, "the barrier to uniform reversal with the layers changing roles, in meV per formula unit": {"r²SCAN+rVV10": -12.1, "r²SCAN": -11.9, "PBEsol": -11.4, "HSE06": -9.8, "methods_agree_on_the_sign": "yes among these, but there is no value in LDA"}, "the barrier to uniform reversal across the cation planes, in meV per formula unit": {"r²SCAN+rVV10": -4.4, "r²SCAN": -5.6, "PBEsol": -5.7, "LDA": -4.4, "HSE06": -6.2, "methods_agree_on_the_sign": "yes"}, "the barrier on the lowest free path found, in meV per formula unit": {"methods_agree_on_the_sign": "yes", "note": "The two paths lead to different reversed states, by different routes, which the methods can rank differently."}, "the polarisation that reverses by the tetragonal structure, in μC/cm²": {"r²SCAN+rVV10": -0.7, "r²SCAN": -1.0, "PBEsol": -0.8, "LDA": -0.7, "methods_agree_on_the_sign": "yes"}, "the polarisation that reverses across the cation planes, in μC/cm²": {"r²SCAN+rVV10": 0.1, "r²SCAN": 0.3, "PBEsol": 0.1, "LDA": 0.2, "methods_agree_on_the_sign": "too close to tell"}}, "r²SCAN+rVV10_structure_at_the_top_by_the_tetragonal_structure": {"cell_A": [[10.464, 0.0, 0.0], [0.0, 10.165, 0.0], [0.0, 0.0, 10.165]], "fractional_positions": {"Y": "0.0059 0.0006 0.0173; 0.5062 0.4968 0.5179", "Hf": "0.0091 0.0072 0.5105; 0.0001 0.2468 0.7587; 0.0079 0.5052 0.5089; 0.9910 0.7497 0.2641; 0.2577 0.2495 0.5099; 0.2550 0.7491 0.5088; 0.4935 0.2480 0.2621; 0.4902 0.2458 0.7625; 0.5066 0.5061 0.0122; 0.5038 0.7480 0.2587; 0.7486 0.0046 0.7630; 0.7588 0.2480 0.0085; 0.7579 0.2461 0.5155; 0.7596 0.7541 0.0115", "Zr": "0.9949 0.2508 0.2618; 0.9998 0.5010 0.0106; 0.9900 0.7483 0.7613; 0.2486 0.9994 0.2585; 0.2422 0.0021 0.7587; 0.2544 0.2432 0.0072; 0.2409 0.5057 0.7631; 0.2558 0.7493 0.0151; 0.5085 0.0044 0.0107; 0.5031 0.0023 0.5076; 0.7436 0.0101 0.2609; 0.7416 0.5029 0.2618; 0.7486 0.4966 0.7621; 0.7562 0.7452 0.5096", "Ta": "0.2451 0.5047 0.2591; 0.4959 0.7482 0.7586", "O": "0.1485 0.1313 0.1442; 0.1043 0.1421 0.3934; 0.1476 0.1301 0.6366; 0.1127 0.1390 0.8856; 0.0890 0.3873 0.1525; 0.1648 0.3954 0.3946; 0.0955 0.3806 0.6417; 0.1578 0.3864 0.9000; 0.1540 0.6201 0.1409; 0.1034 0.6374 0.3873; 0.1469 0.6312 0.6354; 0.0981 0.6316 0.8900; 0.1080 0.8691 0.1621; 0.1637 0.8964 0.4144; 0.0848 0.8887 0.6582; 0.1653 0.8820 0.9024; 0.3961 0.1272 0.1355; 0.3527 0.1070 0.3914; 0.3962 0.1248 0.6345; 0.3575 0.1099 0.8880; 0.3301 0.3714 0.1618; 0.4056 0.3458 0.4075; 0.3430 0.3692 0.6581; 0.4138 0.3546 0.9154; 0.3977 0.6181 0.1501; 0.3426 0.6064 0.3911; 0.3945 0.6324 0.6533; 0.3493 0.6077 0.9022; 0.3547 0.8738 0.1408; 0.4102 0.8526 0.4003; 0.3406 0.8694 0.6469; 0.4167 0.8542 0.8945; 0.6434 0.1350 0.1321; 0.6014 0.1297 0.3815; 0.6486 0.1188 0.6297; 0.6067 0.1391 0.8841; 0.5798 0.3952 0.1658; 0.6648 0.3811 0.4055; 0.6028 0.3736 0.6690; 0.6633 0.4027 0.9224; 0.6476 0.6329 0.1326; 0.6089 0.6376 0.3844; 0.6472 0.6342 0.6466; 0.5927 0.6461 0.8875; 0.5973 0.8883 0.1563; 0.6609 0.8911 0.4100; 0.5821 0.8810 0.6631; 0.6621 0.8975 0.9111; 0.8870 0.1303 0.1457; 0.8543 0.1157 0.3960; 0.9000 0.1158 0.6427; 0.8544 0.1229 0.8860; 0.8395 0.3743 0.1460; 0.9126 0.3645 0.4044; 0.8469 0.3613 0.6523; 0.9086 0.3647 0.8968; 0.8995 0.6265 0.1372; 0.8560 0.6164 0.3885; 0.8977 0.6140 0.6382; 0.8463 0.6167 0.8918; 0.8461 0.8696 0.1565; 0.9134 0.8618 0.4094; 0.8325 0.8604 0.6565; 0.9021 0.8580 0.8998"}}, "notes_on_the_results": {"doubts": ["In LDA the band with the layers changing roles settled on another way than in r²SCAN+rVV10, so its top (47.4 meV per formula unit) isn't counted as this route's barrier."]}, "run_times": ["tighter r²SCAN+rVV10 relaxations of the phases in our DFT code, 14 runs (96 atoms): 50 to 162 s each on 8 vCPUs (AMD EPYC, Intel Xeon).", "one route's r²SCAN+rVV10 relaxations and elastic bands in our DFT code, with starts and steps from PET-MAD, 4 runs (96 atoms): 1,008 to 1,376 s each on 8 vCPUs (AMD EPYC, Intel Xeon).", "a search for paths with PET-MAD, and its r²SCAN+rVV10 saddles in our DFT code, 2 runs (96 atoms): 861 to 1,743 s each on 16 vCPUs (AMD EPYC).", "r²SCAN+rVV10 single points in our DFT code, with a search for lower electronic states and Bader charges (96 atoms): 1,170 s on 16 vCPUs (AMD EPYC).", "the phases, bands and saddle relaxed again in r²SCAN, in our DFT code, with steps from PET-MAD (96 atoms): 2,567 s on 8 vCPUs (AMD EPYC).", "tighter r²SCAN relaxations of the phases in our DFT code (96 atoms): 420 s on 8 vCPUs (Intel Xeon).", "r²SCAN single points in our DFT code, with a search for lower electronic states (96 atoms): 578 s on 16 vCPUs (AMD EPYC).", "the phases, bands and saddle relaxed again in PBEsol, in our DFT code, with steps from PET-MAD (96 atoms): 1,698 s on 8 vCPUs (AMD EPYC).", "tighter PBEsol relaxations of the phases in our DFT code (96 atoms): 199 s on 8 vCPUs (AMD EPYC).", "PBEsol single points in our DFT code, with a search for lower electronic states (96 atoms): 91 s on 16 vCPUs (AMD EPYC).", "the phases, bands and saddle relaxed again in LDA, in our DFT code, with steps from PET-MAD (96 atoms): 5,226 s on 8 vCPUs (AMD EPYC).", "tighter LDA relaxations of the phases in our DFT code (96 atoms): 374 s on 8 vCPUs (Intel Xeon).", "LDA single points in our DFT code, with a search for lower electronic states (96 atoms): 110 s on 16 vCPUs (AMD EPYC).", "HSE06 single points in our DFT code, with a search for lower electronic states (96 atoms): 78 s on one H200.", "r²SCAN+rVV10 single points in our DFT code, with a search for lower electronic states and Berry phases (96 atoms): 1,735 s on 16 vCPUs (AMD EPYC).", "r²SCAN single points in our DFT code, with a search for lower electronic states and Berry phases (96 atoms): 813 s on 16 vCPUs (AMD EPYC).", "PBEsol single points in our DFT code, with a search for lower electronic states and Berry phases (96 atoms): 390 s on 16 vCPUs (AMD EPYC).", "LDA single points in our DFT code, with a search for lower electronic states and Berry phases (96 atoms): 319 s on 16 vCPUs (AMD EPYC).", "r²SCAN+rVV10 single points in our DFT code, with a search for lower electronic states, 3 runs (96 atoms): 172 to 310 s each on 16 vCPUs (AMD EPYC, Intel Xeon).", "HSE06 single points in our DFT code, with a search for lower electronic states (96 atoms): 101 s on one H100."]}